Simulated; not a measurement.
{"property": "core-level binding energies and their shifts (XPS)", "surface": "bare Ta(110)", "species": "Ru(EtCp)2 (bis(ethylcyclopentadienyl)ruthenium), after a reaction on the surface. It is split into C14H17Ru (bonded to the surface's Ta) and H (bonded to the surface's Ta). Within the adsorbate 3 Ru–C and 1 C–H bonds opened.", "structure_from": "r²SCAN+rVV10 in our DFT code relaxed it, after a search with a learned potential. That search was for the whole adsorbate and met this product on the way, so other products may lie lower, and the barrier to it wasn't calculated. In that functional it lies at -4.62 eV from the clean slab and the free adsorbate.", "series": ["Core levels of the products of the adsorption of compounds of Ru on bare Ta(110), changing the ligands", "Core levels of the products of the adsorption of Ru(EtCp)2 on the close-packed faces of bare metals, changing the metal"], "slab": "The slab was cut from the bulk crystal, with 4 atomic layers. The lowest 2 are held at the bulk's places. Here its cell has 64 Ta, Ru, 14 C and 18 H in all, on 1.23 nm², which makes 0.81 of the added species per nm².", "definition": "A binding energy is the energy that takes one electron out of that atom's core shell, with the other electrons relaxed and the nuclei held, as in the main line of an X-ray photoelectron spectrum (XPS). It counts from the Fermi level. For a shift from a gas, the clean face's work function is added. A shift is this line less the other, so that a positive one is a higher binding energy. Its initial-state part is the change in the depth of the shell's Kohn–Sham level without a hole, and its final-state part is the rest, which is negative where the hole is better screened. Satellites, multiplets and vibrations are left out.", "method": "Plane-wave PAW DFT in VASP 6.6.1, in r²SCAN, RPBE and PBEsol, all on that one structure, with a cutoff of 450 eV, real-space projectors, Gaussian smearing of 0.15 eV, a shifted 3×3 mesh, and the Coulomb kernel cut off across the vacuum. The PAW files are Ta_pv, Ru, C and H. Each energy is the difference of two self-consistent total energies, with and without the hole (ΔSCF). The hole is spherical and has no spin, and the rest of the core is frozen. The runs have no spin. The electron goes to the Fermi level. Our own classical correction, for a charge and its mirror image with the calculated dipole, takes out the repulsion of the hole's periodic images. Charges are Bader's, from critic2, and count the hole's own. They're only a rough guide to a shift, since a hole makes its atom's basin swell, and the border between two atoms of one element moves easily. So a species' gain of Bader electrons overstates what the hole draws from the slab, most of all where its atom is bonded to the surface. A bond here is a distance within about 0.4 Å of the sum of two covalent radii.", "scale": "The calculation gives only differences, so each functional is made to match one measured line of each element, which no shift depends on: Ru 3d5/2 at 280 eV from the Fermi level in ruthenium (as given by the X-Ray Data Booklet); C 1s at 290.84 eV in CH4 gas (as given by Wang and Chong, 2025); Ta 4f7/2 at 21.6 eV from the Fermi level in tantalum (as given by the X-Ray Data Booklet).", "known_errors": "Our lab check was on faces of metals, clean and with atoms or small molecules. r²SCAN missed 19 measured shifts of the substrate's own top atoms by 0.07 eV on average, or 20% of their mean size (RPBE by 0.06 eV and PBEsol by 0.06 eV), and by 0.1 at most, and had the right sign in 15 of the 15 of 0.2 eV or more. It missed 34 binding energies by 0.20 eV on average, or 0.05% (RPBE by 0.26 eV and PBEsol by 0.27 eV), and by 0.7 at most. In a change of those from one species or surface to another it missed by 0.29 eV, or 23% of the changes' mean size. That met our own marks. It had no case like this one, with such a species on this sort of substrate, so these values' errors may be larger. A transition metal's own line in a compound is less sure: r²SCAN missed 6 measured shifts of Ti, Cr, Fe and Co between gases by 0.45 eV on average, or 18% (HSE06 by 0.30 eV). The scale of Ru is set in a metallic crystal, and carries over to other materials less well. On such scales r²SCAN's binding energies of gases were off from measurements by -0.1 to +0.1 eV for Sn, -1.2 to -0.3 eV for Ti, -1.1 to -0.3 eV for Cr, +0.3 to +0.4 eV for Fe and +0.2 to +0.9 eV for Co (at most 0.3%), and no other element was tested. A distance between such a line and another element's has that error too, and shifts between like compounds should be surer. On the molecules by which we chose the PAW files, r²SCAN's shifts differed on average from those of all-electron PySCF, whose whole core relaxes, by 0.34 eV for Ru (5%; 3 molecules; 0.07 eV in the final-state part alone), 0.05 eV for C (1%; 10 molecules; 0.03 eV in the final-state part alone) and 0.19 eV for Ta (6%; 3 molecules; 0.07 eV in the final-state part alone). In tests on Al, Cu or Ru, a line moved by 0.02 eV on average and 0.07 at most with the holes twice as far apart, at the same coverage (6 holes, in PBEsol); by 0.01 eV on average and 0.02 at most with a finer k-mesh (6 holes, in PBEsol); by 0.04 eV on average and 0.14 at most with a cutoff of 600 eV and exact projectors (6 holes, in r²SCAN). At the top of a tall species the holes' distance moved one by 0.11 eV. No thicker slab of a metal was tested. No shift of a surface species from a free molecule was checked against measurements, and such a one also has the error of the face's vacuum level. The lines are for this coverage, and include the field of the species in the other cells. In three PBEsol tests outside metals, a quarter of the coverage moved a line by 0.14 to 0.37 eV, or 14 to 27% of the species' change to the vacuum level. A line also depends on its structure: bonds 0.02 Å shorter moved one molecule's Hf 4f by 0.22 eV.", "not_calculated": "The lines of 3 further sorts of atom in or beside the species.", "substrate": {"about": "Its own lines are of a hole in a supercell of 64 atoms of the bulk crystal, at the slab's calculated lattice. The scales' crystals have lattices of their own, so even a pure metal's line can differ a little from the one that sets its scale.", "binding_energy_eV": {"Ta 4f7/2": {"r²SCAN": 21.57, "RPBE": 21.57, "PBEsol": 21.57}}, "clean_face's_work_function_eV": {"r²SCAN": 4.89, "RPBE": 4.66, "PBEsol": 4.88}, "work_function_with_the_species_in_r²SCAN_eV": 3.45}, "lines": [{"line": "Ru 3d5/2", "atom": "Ru1", "which_is": "Ru in C14H17Ru, bonded to 7 C, and to 3 Ta of the surface", "atoms_like_it_with_itself": 1, "bond_lengths_ang": {"C": "2.21 to 2.50", "surface Ta": [2.65, 2.66, 2.99]}, "height_over_the_clean_face's_outermost_heavy_atom_ang": 2.2, "binding_energy_eV": {"r²SCAN": 279.65, "RPBE": 279.65, "PBEsol": 279.64}, "shifts": [{"from": "free Ru(EtCp)2's Ru bonded to 10 C", "eV": {"r²SCAN": -0.94, "RPBE": -1.05, "PBEsol": -0.9}, "initial-state_part_in_r²SCAN_eV": 1.93, "final-state_part_in_r²SCAN_eV": -2.87}], "in_r²SCAN": {"bader_charge_without_and_with_the_hole_e": [-0.2, -0.38], "species'_gain_of_bader_electrons_with_the_hole": 0.95, "correction_for_the_hole's_images_already_included_eV": 0.0}}, {"line": "C 1s", "atom": "C2", "which_is": "C in C14H17Ru, bonded to 2 C, and to 3 Ta of the surface", "atoms_like_it_with_itself": 1, "bond_lengths_ang": {"C": [1.44, 1.51], "surface Ta": [2.18, 2.29, 2.4]}, "height_over_the_clean_face's_outermost_heavy_atom_ang": 1.5, "binding_energy_eV": {"r²SCAN": 283.91, "RPBE": 283.98, "PBEsol": 284.17}, "shifts": [{"from": "free Ru(EtCp)2's C bonded to H, 2 C and Ru (the mean of 4 such atoms, at 289.87 eV in r²SCAN)", "eV": {"r²SCAN": -1.06, "RPBE": -1.16, "PBEsol": -0.95}, "initial-state_part_in_r²SCAN_eV": 1.83, "final-state_part_in_r²SCAN_eV": -2.89}], "in_r²SCAN": {"bader_charge_without_and_with_the_hole_e": [-0.73, -1.33], "species'_gain_of_bader_electrons_with_the_hole": 0.9, "correction_for_the_hole's_images_already_included_eV": 0.0}}, {"line": "C 1s", "atom": "C3", "which_is": "C in C14H17Ru, bonded to H and 2 C, and to 3 Ta of the surface", "atoms_like_it_with_itself": 1, "bond_lengths_ang": {"H": [1.13], "C": [1.5, 1.51], "surface Ta": [2.3, 2.5, 2.59]}, "height_over_the_clean_face's_outermost_heavy_atom_ang": 1.7, "binding_energy_eV": {"r²SCAN": 284.51, "RPBE": 284.57, "PBEsol": 284.7}, "shifts": [{"from": "free Ru(EtCp)2's C bonded to H, 2 C and Ru (the mean of 4 such atoms, at 289.87 eV in r²SCAN)", "eV": {"r²SCAN": -0.46, "RPBE": -0.57, "PBEsol": -0.42}, "initial-state_part_in_r²SCAN_eV": 2.24, "final-state_part_in_r²SCAN_eV": -2.7}], "in_r²SCAN": {"bader_charge_without_and_with_the_hole_e": [-0.52, -1.26], "species'_gain_of_bader_electrons_with_the_hole": 0.81, "correction_for_the_hole's_images_already_included_eV": 0.0}}, {"line": "C 1s", "atom": "C4", "which_is": "C in C14H17Ru, bonded to H and 2 C, and to 2 Ta of the surface", "atoms_like_it_with_itself": 1, "bond_lengths_ang": {"H": [1.1], "C": [1.44, 1.49], "surface Ta": [2.39, 2.46]}, "height_over_the_clean_face's_outermost_heavy_atom_ang": 2.0, "binding_energy_eV": {"r²SCAN": 284.33, "RPBE": 284.36, "PBEsol": 284.49}, "shifts": [{"from": "free Ru(EtCp)2's C bonded to H, 2 C and Ru (the mean of 4 such atoms, at 289.77 eV in r²SCAN)", "eV": {"r²SCAN": -0.55, "RPBE": -0.67, "PBEsol": -0.53}, "initial-state_part_in_r²SCAN_eV": 2.05, "final-state_part_in_r²SCAN_eV": -2.6}], "in_r²SCAN": {"bader_charge_without_and_with_the_hole_e": [-0.39, -1.32], "species'_gain_of_bader_electrons_with_the_hole": 0.82, "correction_for_the_hole's_images_already_included_eV": 0.0}}, {"line": "C 1s", "atom": "C5", "which_is": "C in C14H17Ru, bonded to H, 2 C and Ru, and to Ta of the surface", "atoms_like_it_with_itself": 1, "bond_lengths_ang": {"H": [1.14], "C": [1.45, 1.46], "Ru": [2.23], "surface Ta": [2.44]}, "height_over_the_clean_face's_outermost_heavy_atom_ang": 2.6, "binding_energy_eV": {"r²SCAN": 284.69, "RPBE": 284.7, "PBEsol": 284.81}, "shifts": [{"from": "free Ru(EtCp)2's C bonded to H, 2 C and Ru (the mean of 4 such atoms, at 289.77 eV in r²SCAN)", "eV": {"r²SCAN": -0.19, "RPBE": -0.33, "PBEsol": -0.21}, "initial-state_part_in_r²SCAN_eV": 2.16, "final-state_part_in_r²SCAN_eV": -2.35}], "in_r²SCAN": {"bader_charge_without_and_with_the_hole_e": [-0.36, -1.26], "species'_gain_of_bader_electrons_with_the_hole": 0.73, "correction_for_the_hole's_images_already_included_eV": -0.01}}, {"line": "C 1s", "atom": "C6", "which_is": "C in C14H17Ru, bonded to H, 2 C and Ru", "atoms_like_it_with_itself": 4, "bond_lengths_ang": {"H": [1.08], "C": [1.4, 1.42], "Ru": [2.43]}, "height_over_the_clean_face's_outermost_heavy_atom_ang": 4.3, "doubt": "The hole draws much of an electron from the slab, although it lies over 4 Å above the surface. That state may be weak in a spectrum, whose main line would then lie higher.", "binding_energy_eV": {"r²SCAN": 284.57, "RPBE": 284.54, "PBEsol": 284.63}, "shifts": [{"from": "free Ru(EtCp)2's C bonded to H, 2 C and Ru (the mean of 4 such atoms, at 289.87 eV in r²SCAN)", "eV": {"r²SCAN": -0.41, "RPBE": -0.6, "PBEsol": -0.48}, "initial-state_part_in_r²SCAN_eV": 1.73, "final-state_part_in_r²SCAN_eV": -2.14}], "in_r²SCAN": {"bader_charge_without_and_with_the_hole_e": [-0.1, -1.25], "species'_gain_of_bader_electrons_with_the_hole": 0.76, "range_of_the_like_atoms'_initial-state_shifts_from_this_one_eV": [-0.05, 0.23], "correction_for_the_hole's_images_already_included_eV": -0.03}}, {"line": "C 1s", "atom": "C7", "which_is": "C in C14H17Ru, bonded to 3 C and Ru", "atoms_like_it_with_itself": 2, "bond_lengths_ang": {"C": [1.4, 1.46, 1.49], "Ru": [2.43]}, "height_over_the_clean_face's_outermost_heavy_atom_ang": 3.4, "binding_energy_eV": {"r²SCAN": 284.57, "RPBE": 284.53, "PBEsol": 284.68}, "shifts": [{"from": "free Ru(EtCp)2's C bonded to 3 C and Ru", "eV": {"r²SCAN": -0.5, "RPBE": -0.69, "PBEsol": -0.57}, "initial-state_part_in_r²SCAN_eV": 1.77, "final-state_part_in_r²SCAN_eV": -2.27}], "in_r²SCAN": {"bader_charge_without_and_with_the_hole_e": [-0.06, -1.19], "species'_gain_of_bader_electrons_with_the_hole": 0.75, "range_of_the_like_atoms'_initial-state_shifts_from_this_one_eV": [0.0, 0.16], "correction_for_the_hole's_images_already_included_eV": -0.01}}, {"line": "C 1s", "atom": "C8", "which_is": "C in C14H17Ru, bonded to 2 H and 2 C", "atoms_like_it_with_itself": 2, "bond_lengths_ang": {"H": [1.09, 1.1], "C": [1.51, 1.52]}, "height_over_the_clean_face's_outermost_heavy_atom_ang": 4.2, "doubt": "The hole draws much of an electron from the slab, although it lies over 4 Å above the surface. That state may be weak in a spectrum, whose main line would then lie higher.", "binding_energy_eV": {"r²SCAN": 285.26, "RPBE": 285.26, "PBEsol": 285.27}, "shifts": [{"from": "free Ru(EtCp)2's C bonded to 2 H and 2 C", "eV": {"r²SCAN": -0.28, "RPBE": -0.44, "PBEsol": -0.32}, "initial-state_part_in_r²SCAN_eV": 1.51, "final-state_part_in_r²SCAN_eV": -1.79}], "in_r²SCAN": {"bader_charge_without_and_with_the_hole_e": [0.05, -1.04], "species'_gain_of_bader_electrons_with_the_hole": 0.69, "range_of_the_like_atoms'_initial-state_shifts_from_this_one_eV": [0.0, 0.12], "correction_for_the_hole's_images_already_included_eV": -0.07}}, {"line": "Ta 4f7/2", "atom": "Ta9", "which_is": "surface Ta bonded to 10 Ta, and to 3 C and Ru of the species", "atoms_like_it_with_itself": 1, "bond_lengths_ang": {"Ta": "2.80 to 3.41", "species C": [2.29, 2.3, 2.39], "species Ru": [2.99]}, "height_over_the_clean_face's_outermost_heavy_atom_ang": 0.1, "binding_energy_eV": {"r²SCAN": 22.25, "RPBE": 22.2, "PBEsol": 22.19}, "shifts": [{"from": "the substrate's own line", "eV": {"r²SCAN": 0.68, "RPBE": 0.63, "PBEsol": 0.62}, "initial-state_part_in_r²SCAN_eV": 0.7, "final-state_part_in_r²SCAN_eV": -0.02}], "in_r²SCAN": {"bader_charge_without_and_with_the_hole_e": [0.6, -0.11], "correction_for_the_hole's_images_already_included_eV": 0.0}}, {"line": "Ta 4f7/2", "atom": "Ta10", "which_is": "surface Ta bonded to H and 10 Ta", "atoms_like_it_with_itself": 1, "bond_lengths_ang": {"H": [2.02], "Ta": "2.78 to 3.31"}, "height_over_the_clean_face's_outermost_heavy_atom_ang": 0.0, "binding_energy_eV": {"r²SCAN": 22.0, "RPBE": 21.97, "PBEsol": 21.97}, "shifts": [{"from": "the substrate's own line", "eV": {"r²SCAN": 0.44, "RPBE": 0.4, "PBEsol": 0.41}, "initial-state_part_in_r²SCAN_eV": 0.53, "final-state_part_in_r²SCAN_eV": -0.09}], "in_r²SCAN": {"bader_charge_without_and_with_the_hole_e": [0.05, -0.65], "correction_for_the_hole's_images_already_included_eV": 0.0}}, {"line": "Ta 4f7/2", "atom": "Ta11", "which_is": "surface Ta bonded to H and 10 Ta, and to Ru of the species", "atoms_like_it_with_itself": 1, "bond_lengths_ang": {"H": [2.05], "Ta": "2.80 to 3.40", "species Ru": [2.66]}, "height_over_the_clean_face's_outermost_heavy_atom_ang": 0.1, "binding_energy_eV": {"r²SCAN": 22.15, "RPBE": 22.11, "PBEsol": 22.1}, "shifts": [{"from": "the substrate's own line", "eV": {"r²SCAN": 0.58, "RPBE": 0.54, "PBEsol": 0.54}, "initial-state_part_in_r²SCAN_eV": 0.59, "final-state_part_in_r²SCAN_eV": -0.01}], "in_r²SCAN": {"bader_charge_without_and_with_the_hole_e": [0.4, -0.32], "correction_for_the_hole's_images_already_included_eV": 0.0}}, {"line": "Ta 4f7/2", "atom": "Ta12", "which_is": "surface Ta bonded to H and 10 Ta, and to C of the species", "atoms_like_it_with_itself": 2, "bond_lengths_ang": {"H": [2.09], "Ta": "2.82 to 3.34", "species C": [2.44]}, "height_over_the_clean_face's_outermost_heavy_atom_ang": 0.2, "binding_energy_eV": {"r²SCAN": 22.06, "RPBE": 22.03, "PBEsol": 22.04}, "shifts": [{"from": "the substrate's own line", "eV": {"r²SCAN": 0.49, "RPBE": 0.47, "PBEsol": 0.47}, "initial-state_part_in_r²SCAN_eV": 0.57, "final-state_part_in_r²SCAN_eV": -0.08}], "in_r²SCAN": {"bader_charge_without_and_with_the_hole_e": [0.2, -0.53], "correction_for_the_hole's_images_already_included_eV": 0.0}}], "agreement_of_the_functionals": {"shifts_whose_sign_they_agree_on": 12, "shifts_whose_sign_they_disagree_on": 0, "their_mean_span": "0.13 eV, or 23% of the shifts' mean size"}, "clean_face's_top_atoms'_binding_energies_in_r²SCAN_eV": ["Ta bonded to 10 Ta, 0.0 Å deep: 21.91", "Ta bonded to 14 Ta, 2.2 Å deep: 21.58"], "structure": {"about": "In Å, with z along the outward normal. The atoms with lines are numbered, and the rest of the species and the slab's nearest atoms follow.", "cell_ang": [[11.41, 0.0, 0.0], [-3.803, 10.757, 0.0], [0.0, 0.0, 23.0]], "atoms": ["Ru1 0.00 0.00 0.00", "C2 -3.05 2.49 -0.71", "C3 -1.61 2.86 -0.45", "C4 -3.16 1.16 -0.19", "C5 1.80 -1.24 0.41", "C6 1.20 0.19 2.11", "C7 0.82 -1.92 1.24", "C8 -2.45 0.21 2.03", "Ta9 -1.72 1.25 -2.10", "Ta10 2.83 4.05 -2.14", "Ta11 1.07 1.35 -2.03", "Ta12 1.92 -1.34 -2.02", "C -2.02 0.81 0.71", "C -2.97 -1.22 1.93", "C -1.05 1.87 0.53", "H -4.14 0.69 0.03", "H -1.64 0.29 2.75", "H -3.26 0.85 2.40", "H -3.82 -1.29 1.26", "H -3.29 -1.59 2.91", "H -2.20 -1.88 1.54", "H -0.44 2.26 1.34", "H -1.36 3.94 -0.25", "C 0.45 -1.02 2.24", "C 0.44 -3.36 1.22", "C 1.59 -4.28 1.63", "C 2.07 0.05 1.02", "H -0.28 -1.23 3.01", "H -0.43 -3.52 1.87", "H 0.09 -3.66 0.21", "H 1.93 -4.05 2.64", "H 2.44 -4.17 0.96", "H 1.27 -5.32 1.60", "H 2.63 -1.83 -0.12", "H 2.84 0.74 0.72", "H 1.11 1.06 2.74", "H 1.39 3.13 -1.06", "Ta -2.92 4.10 -2.18", "Ta -0.03 4.01 -2.16", "Ta -4.66 1.41 -2.12", "Ta 0.01 -4.02 -2.19", "Ta -0.90 -1.42 -2.06", "Ta 1.93 2.70 -4.40", "Ta 1.94 6.72 -2.18", "Ta 5.65 4.09 -2.19", "Ta 3.82 5.39 -4.43", "Ta 2.89 -4.01 -2.20", "Ta -0.91 2.69 -4.43", "Ta -2.80 0.00 -4.42", "Ta 3.92 1.33 -2.20", "Ta 4.80 -1.38 -2.19", "Ta 0.05 -0.01 -4.39", "Ta 0.99 -2.67 -4.42", "Ta 2.89 0.01 -4.41", "Ta -3.76 -1.35 -2.22", "Ta 0.97 5.38 -4.42", "Ta 4.79 2.70 -4.41", "Ta 4.75 6.75 -2.18", "Ta 3.83 -2.68 -4.42", "Ta -3.77 2.70 -4.42"]}, "run_times": ["the ground state of a slab in VASP, in PBEsol and then RPBE and then r²SCAN (97 atoms): 2,202 s on 16 vCPUs (AMD EPYC).", "a core hole of a slab in VASP, in PBEsol and then RPBE and then r²SCAN, 12 runs (97 atoms): 2,470 to 4,397 s each on 16 vCPUs (AMD EPYC, Intel Xeon)."]}